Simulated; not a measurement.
{"formula": "Hf2Zr2Co2In5", "space_group": "P2/m", "property": "orbital make-up of the electronic states", "method": {"name": "r²SCAN, with Löwdin's projections of the states", "program": "our DFT code", "known_error": "In our tests on 61 crystals, our DFT code and VASP agreed within 0.05 eV on a centre and 1 point on a share nine times in ten, but another choice of orbitals often changes a share by 10 to 60% of itself, and typically moves a centre by 0.1 eV, or by 0.3 for an early metal's d and 0.7 for a metal's p."}, "notes": ["Our DFT code projects the states on free atoms' orbitals, made orthogonal by Löwdin's method, and our own script averages over energy, so counts and shares are approximate.", "A shell's centre is the mean energy of the middle 80% of its filled states, over all its element's atoms, and its marks are the means around their 10% and 90% points. Its count includes its share of the bonds, so a formally empty shell has one too.", "Energies are from the Fermi level, and states are counted down to −12 eV, or −17 for Hf 5d, Zr 4d, In 5s and In 5p. A shell may have gaps between its marks, so its centre is a mean and needn't be a level. Weight in a distant band can pull a mark far out, and the centre too.", "Densities of states are of both spins, and are converged to about 5%, except beside narrow peaks and in dips. Those at the Fermi level are averaged over about 0.1 eV, so beside a steep edge they take in its tail.", "The rest of the states lies in shells that aren't named, such as most elements' outer s, or in no orbital, as between the atoms. Most metals' empty p shells aren't projected on, so their neighbours' counts and shares take in part of that weight.", "These states are calculated without spin–orbit coupling, which would split Hf 5d and In 5p.", "The remaining notes are on the crystal's structure and ground state.", "r²SCAN puts the magnetic metals Cr, Fe and Co too low in energy beside many of their compounds, so one that has been made can seem unstable, most of all where that element is among its competing phases.", "r²SCAN can give a metal moments that are too large, or that the real one lacks, and can choose the wrong order."], "structure": {"cell": {"a": 7.5, "b": 3.243, "c": 9.102, "beta": 94.26}, "sites": [["Hf", "2m", 0.3012, 0, 0.5608], ["Zr", "2m", 0.3162, 0, 0.1534], ["Co", "2n", 0.4249, 0.5, 0.3663], ["In", "1b", 0, 0.5, 0], ["In", "2n", 0.04, 0.5, 0.3332], ["In", "2n", 0.3408, 0.5, 0.8561]], "relaxed_in": "r²SCAN", "starting_structure": "a calculated one, made by putting other elements into a structure from the Materials Project or the Crystallography Open Database and relaxing it with the learned potential PET-OMat"}, "values": {"filled_shells": {"Hf 5d": {"electrons_per_atom": 3.1, "centre_eV": -2.39, "lower_mark_eV": -5.0, "upper_mark_eV": -0.6}, "Zr 4d": {"electrons_per_atom": 3.2, "centre_eV": -2.03, "lower_mark_eV": -5.0, "upper_mark_eV": -0.4}, "Co 3d": {"electrons_per_atom": 7.8, "centre_eV": -2.23, "lower_mark_eV": -3.5, "upper_mark_eV": -1.0}, "In 5s": {"electrons_per_atom": 1.1, "centre_eV": -5.97, "lower_mark_eV": -8.6, "upper_mark_eV": -2.4}, "In 5p": {"electrons_per_atom": 2.2, "centre_eV": -2.95, "lower_mark_eV": -6.9, "upper_mark_eV": -0.6}}, "states_at_the_fermi_level_per_eV_per_atom": 0.31, "mean_states_per_eV_per_atom_in_ranges_from_the_fermi_level": {"−1.5 to 0 eV": 0.71, "−0.3 to 0 eV": 0.49, "0 to 0.3 eV": 0.33, "0 to 1.5 eV": 0.5}, "shares_at_the_fermi_level_percent": {"Zr 4d": 31, "In 5p": 24, "Hf 5d": 22, "Co 3d": 16, "In 5s": 2, "the rest": 5}, "states_at_the_fermi_level_per_eV_per_atom_of_its_element": {"Hf 5d": 0.38, "Zr 4d": 0.53, "Co 3d": 0.26, "In 5s": 0.014, "In 5p": 0.16}}, "ground_state": {"method": "r²SCAN", "program": "our DFT code", "energy_above_hull_meV_per_atom": 1, "magnetic_order": "antiferromagnetic"}, "notes_on_the_results": {"notes": ["Within 1.5 eV of the Fermi level the density of states, per eV and atom and averaged over about 0.1 eV, is highest (1.02) at the lower end of that range. Within 1.5 eV of the Fermi level it is lowest (0.31) at the Fermi level."]}, "run_times": {"this_property": ["Our DFT code, r²SCAN single point with density of states (22 atoms, 132 k-points, 720-point k-mesh for the density of states, spin-polarised): 4.2 min on 16 vCPUs (AMD EPYC)."]}}